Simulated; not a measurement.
{"formula": "Fe2RhCu", "space_group": "P4/mmm", "property": "magnetic ground state among collinear orders", "method": {"name": "r²SCAN", "program": "dft", "known_error": "On metals of V to Ni other than oxides and halides in our tests, it told rightly whether a magnet has a net moment or is an antiferromagnet in 82 of 96, made strong magnets' net moments 14% too large on average, and gave moments to 13 of 22 that have no magnetic order. Its competing phases and elements may have used any of our builds. Put on one zero, their energies agreed within 0.13 meV per atom in nine of ten, but about one magnetic run in fifty ended in another state."}, "notes": ["The moments are spins alone, and a site's is that within a sphere whose radius is about 0.4 of its atom's shortest bond.", "Moments that are too large can reverse the polarisation's sign, as they do in iron.", "r²SCAN puts the magnetic metals Cr, Fe and Co too low in energy beside many of their compounds, so one that has been made can seem unstable, most of all where that element is among its competing phases.", "In our tests r²SCAN made most magnetic metals' net moments too large, a few by over half. A weak moment can be several times too large, and even a large one may not be real."], "caution": "Some of these results are doubtful; see the notes after them.", "values": {"magnetic_order": "ferromagnetic", "kind_of_order_is_decided_in_this_method": true, "net_moment_μB_per_formula_unit": 6.95, "magnetisation_T": 1.61, "site_moments_μB": {"Fe": 3.14, "Rh": 0.76, "Cu": 0.14}, "spin_polarisation_at_fermi_level_percent": -48, "list_of_orders": [{"order": "parallel spins", "energy_meV_per_magnetic_atom": 0}, {"order": "spins opposed in none of the Fe–Fe pairs at 2.60 Å, none at 3.67 Å and half at 3.72 Å", "energy_meV_per_magnetic_atom": 39}, {"order": "spins opposed in none of the Fe–Fe pairs at 2.60 Å, none at 3.67 Å and all at 3.72 Å", "energy_meV_per_magnetic_atom": 71}, {"order": "spins opposed in half of the Fe–Fe pairs at 2.60 Å, all at 3.67 Å and none at 3.72 Å", "energy_meV_per_magnetic_atom": 141}, {"order": "spins opposed in all of the Fe–Fe pairs at 2.60 Å, none at 3.67 Å and all at 3.72 Å", "energy_meV_per_magnetic_atom": 224}]}, "structure": {"cell": {"a": 3.673, "c": 3.718}, "sites": [["Fe", "2e", 0, 0.5, 0.5], ["Rh", "1a", 0, 0, 0], ["Cu", "1c", 0.5, 0.5, 0]], "relaxed_in": "r²SCAN", "starting_structure": "a calculated one from the Alexandria database"}, "ground_state": {"method": "r²SCAN", "program": "dft", "energy_above_hull_meV_per_atom": 104}, "notes_on_the_results": {"notes": ["By their coarse meshes of k-points, the list's energies can be several meV off.", "The polarisation is averaged over about 0.1 eV, and is negative since it favours the minority spin.", "This is the lowest state found from 12 collinear starts. The list's distances and energies, per Fe, are from rougher runs with fewer k-points, on the structure relaxed from parallel spins. With the two compared states relaxed and with the full k-points, the best other state of short period (spins opposed in none of the pairs at 2.60 Å, none at 3.67 Å and all at 3.72 Å) lies 71 meV per Fe higher. An order that turns over less often, as with two layers up and two down, or unevenly, as with one spin in four, lies closer to parallel spins, at +39 meV per Fe in the rougher runs, but isn't counted as the best other state. The list leaves out further states, from +168 up.", "The ground state leaves out spin–orbit coupling, which is strong on Rh, and can change or remove the moments, and with them the order and any gap."]}}